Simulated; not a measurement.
{"material": "amorphous Al₅₄Si₂₈B₁₈ oxide", "family": "silicate glasses and oxynitrides", "design": {"base": "Al", "second": "Si", "second_percent": 28, "third": "B", "third_percent": 18, "fourth": null, "fourth_percent": 0, "nitrogen": 0}, "nominal_atomic_percent": {"Al": 20.45, "B": 6.82, "O": 62.12, "Si": 10.61}, "method": "One cell of this glass, which learned potentials quenched from the melt and DFT then relaxed. One cell's values scatter about the glass's. Springs kept the hot anions from pairing. So fast a quench leaves more disorder than a real glass has, and the composition may really crystallise or unmix. VASP then calculated the cells in r²SCAN+rVV10 at one k-point, without spin. A cell counts as relaxed if no force is over 0.15 eV/Å. A learned potential proposes how the ions follow a strain or a field, and directions in which it slides are pinned. That can leave one cell's modulus a fifth too high. The moduli are Voigt's averages, an upper bound. Neighbours are counted within 1.32 times the cation's usual distance to its three nearest anions, and their means are over the cations. The mean bond length averages each kind of bond's median. The formation energy is from the elements' crystals and molecules, whose runs had their own cutoff and k-meshes, with no correction. The electrons' responses are plain r²SCAN's. The spectrum is of independent electrons on a finer mesh, with the empty bands raised by HSE06's shift. Tauc's line is fitted where α is 30,000 to 200,000 per cm, and no gap is given where it ends well below the cells' lowest transitions. The index is at 633 nm, from ε∞ in a finite field, with that spectrum's dispersion.", "check_against_measurements": {"summary": "Against measurements on dense films and bulk glasses of oxides and oxynitrides, this method's mean error, and its root-mean-square error in a change, were: density 1% low and 5% (45 cases); Young's modulus 18% low and 21% (29 cases); index 1% high and 3% (34 cases); dielectric constant κ 3% low and 37% (76 cases); Tauc gap 13% low and 23% (31 cases, and 1 with no value). Over amorphous materials of all sorts, they were 1% high and 2% for 50 bond lengths, and 1% high and 13% for 53 coordination numbers. No formation energy or thermal conductivity was compared.", "properties": {"density": {"bar": "met", "least_change_taken_as_resolved": "12%"}, "Young's modulus": {"bar": "missed, with an error in a change of 21% (23% among films), against a bar of 11% and 64% for predicting no change", "least_change_taken_as_resolved": "26%"}, "refractive index": {"bar": "missed, with an error in a change of 4.1% among films, against a bar of 3.5% and 19% for predicting no change", "least_change_taken_as_resolved": "7%"}, "dielectric constant κ": {"bar": "missed, with an error in a change of 37% (45% among films), against a bar of 15% and 90% for predicting no change", "least_change_taken_as_resolved": "45%"}, "Tauc gap": {"bar": "missed, with an error in a change of 23%, against a bar of 9% and 39% for predicting no change", "least_change_taken_as_resolved": "26%"}, "mean bond length": {"bar": "missed, with an error in a change of 2.7% among films, against a bar of 2% and 22% for predicting no change", "least_change_taken_as_resolved": "4%"}, "mean coordination number": {"bar": "missed, with an error in a change of 13% (15% among films), against a bar of 10% and 69% for predicting no change", "least_change_taken_as_resolved": "17%"}}}, "atoms_in_the_cell": {"Al": 21, "B": 7, "O": 62, "Si": 10}, "density_g_per_cm3": 2.689, "youngs_modulus_gpa": 109.584, "mean_coordination": 4.053, "mean_bond_length_angstrom": 1.696, "formation_energy_ev_per_atom": -3.016, "bulk_modulus_gpa": 73.43, "shear_modulus_gpa": 43.789, "failures": [], "structure_from_the_learned_potential": {"cubic_cell_side_angstrom": 10.587, "positions_angstrom": {"Al": [[9.975, 6.892, 4.038], [5.087, 7.758, 4.634], [6.063, 2.592, 9.826], [10.103, 3.049, 5.728], [0.869, 0.096, 6.448], [4.965, 3.788, 7.151], [7.024, 5.923, 5.493], [5.723, 0.737, 7.642], [0.093, 4.624, 8.482], [9.5, 9.906, 4.521], [6.436, 0.002, 4.122], [1.289, 1.536, 3.789], [9.404, 9.482, 1.68], [8.497, 0.682, 9.483], [9.985, 6.308, 6.55], [2.863, 0.199, 9.358], [3.109, 3.957, 9.197], [2.098, 7.98, 5.521], [3.48, 10.244, 5.162], [4.613, 8.824, 9.466], [8.019, 1.176, 1.995]], "B": [[5.463, 0.781, 1.569], [7.67, 3.999, 2.072], [3.701, 1.938, 5.675], [0.881, 7.275, 8.926], [6.919, 9.068, 6.067], [0.616, 4.308, 3.289], [3.086, 8.233, 2.925]], "O": [[0.338, 9.304, 0.785], [4.473, 10.467, 8.743], [4.012, 5.287, 2.545], [0.428, 0.347, 4.71], [3.486, 5.075, 7.833], [6.547, 9.915, 7.013], [10.407, 5.336, 3.466], [7.63, 6.627, 10.009], [6.051, 6.641, 1.441], [8.674, 0.394, 0.599], [8.137, 8.327, 1.396], [2.862, 9.219, 10.218], [8.79, 9.74, 8.793], [6.433, 7.774, 5.913], [0.542, 8.515, 8.466], [3.018, 4.634, 0.155], [9.005, 0.152, 3.023], [4.313, 7.788, 3.064], [4.173, 0.343, 1.73], [4.275, 0.884, 6.371], [0.641, 7.048, 5.44], [9.468, 4.773, 9.601], [6.392, 4.241, 2.512], [6.462, 0.229, 2.366], [6.938, 4.049, 9.897], [5.968, 8.702, 10.467], [9.991, 9.655, 6.45], [8.689, 2.09, 5.704], [2.873, 1.332, 4.674], [9.004, 7.394, 7.506], [9.787, 1.844, 8.998], [5.634, 5.491, 6.811], [2.305, 7.924, 1.868], [1.562, 4.274, 2.335], [9.934, 8.507, 3.453], [4.593, 3.023, 8.813], [6.408, 1.655, 4.536], [7.273, 4.204, 5.268], [6.875, 1.25, 8.99], [3.803, 3.223, 5.928], [2.275, 9.562, 6.342], [4.37, 7.519, 8.375], [3.694, 7.128, 5.866], [2.541, 8.919, 4.047], [5.049, 9.616, 4.653], [2.735, 1.558, 10.41], [8.336, 4.958, 1.349], [0.499, 3.146, 4.165], [6.244, 2.516, 6.923], [8.261, 2.82, 2.322], [1.628, 1.097, 2.182], [1.384, 3.364, 8.748], [1.494, 0.542, 8.305], [1.361, 7.104, 10.177], [10.135, 4.491, 6.765], [0.572, 1.948, 6.695], [7.689, 9.588, 4.961], [0.742, 6.204, 8.073], [8.738, 6.404, 5.209], [3.612, 2.817, 1.973], [5.875, 1.765, 0.76], [5.949, 6.263, 4.083]], "Si": [[4.306, 6.39, 7.282], [8.083, 5.1, 10.328], [3.056, 4.311, 1.719], [6.984, 7.633, 0.543], [2.985, 1.445, 1.416], [5.59, 5.648, 2.587], [1.635, 8.443, 0.508], [0.626, 1.928, 8.354], [7.179, 2.643, 5.545], [9.616, 8.817, 7.85]]}}, "structure_relaxed_by_dft": {"cubic_cell_side_angstrom": 10.576, "positions_angstrom": {"Al": [[9.964, 6.885, 4.024], [5.086, 7.758, 4.634], [6.061, 2.591, 9.813], [10.087, 3.045, 5.715], [0.863, 0.088, 6.444], [4.961, 3.791, 7.146], [7.018, 5.925, 5.49], [5.713, 0.744, 7.635], [0.101, 4.618, 8.463], [9.489, 9.892, 4.518], [6.433, 0.006, 4.114], [1.282, 1.522, 3.786], [9.402, 9.469, 1.696], [8.483, 0.673, 9.476], [9.975, 6.298, 6.534], [2.858, 0.197, 9.343], [3.104, 3.938, 9.189], [2.096, 7.968, 5.513], [3.476, 10.238, 5.162], [4.61, 8.825, 9.463], [8.021, 1.177, 1.995]], "B": [[5.459, 0.775, 1.56], [7.665, 3.997, 2.082], [3.701, 1.949, 5.663], [0.88, 7.263, 8.916], [6.918, 9.064, 6.067], [0.602, 4.296, 3.274], [3.105, 8.228, 2.912]], "O": [[0.338, 9.287, 0.792], [4.472, 10.466, 8.74], [3.996, 5.287, 2.556], [0.427, 0.336, 4.711], [3.484, 5.071, 7.836], [6.536, 9.916, 7.002], [10.383, 5.327, 3.452], [7.624, 6.631, 9.998], [6.047, 6.625, 1.434], [8.671, 0.395, 0.601], [8.128, 8.32, 1.411], [2.859, 9.207, 10.202], [8.76, 9.714, 8.79], [6.431, 7.767, 5.909], [0.537, 8.507, 8.46], [3.019, 4.626, 0.155], [9.002, 0.159, 3.026], [4.344, 7.801, 3.046], [4.163, 0.335, 1.724], [4.263, 0.891, 6.373], [0.64, 7.035, 5.423], [9.466, 4.777, 9.583], [6.382, 4.243, 2.512], [6.46, 0.227, 2.36], [6.938, 4.047, 9.884], [5.958, 8.706, 10.471], [9.969, 9.635, 6.446], [8.674, 2.08, 5.702], [2.87, 1.335, 4.663], [8.992, 7.369, 7.505], [9.771, 1.827, 8.989], [5.632, 5.491, 6.808], [2.319, 7.906, 1.861], [1.553, 4.26, 2.324], [9.926, 8.501, 3.44], [4.588, 3.012, 8.8], [6.389, 1.66, 4.526], [7.268, 4.207, 5.262], [6.872, 1.251, 8.977], [3.815, 3.238, 5.905], [2.269, 9.548, 6.334], [4.367, 7.526, 8.365], [3.691, 7.12, 5.859], [2.554, 8.903, 4.042], [5.045, 9.613, 4.658], [2.724, 1.559, 10.394], [8.333, 4.954, 1.347], [0.486, 3.13, 4.155], [6.234, 2.515, 6.915], [8.256, 2.817, 2.343], [1.621, 1.09, 2.179], [1.385, 3.357, 8.728], [1.494, 0.534, 8.287], [1.357, 7.089, 10.169], [10.12, 4.484, 6.75], [0.566, 1.945, 6.684], [7.686, 9.586, 4.955], [0.751, 6.196, 8.052], [8.726, 6.411, 5.194], [3.611, 2.811, 1.979], [5.859, 1.768, 0.754], [5.938, 6.257, 4.087]], "Si": [[4.3, 6.387, 7.28], [8.082, 5.103, 10.315], [3.049, 4.305, 1.72], [6.977, 7.634, 0.548], [2.977, 1.442, 1.414], [5.576, 5.649, 2.593], [1.638, 8.43, 0.509], [0.622, 1.918, 8.343], [7.166, 2.645, 5.535], [9.594, 8.798, 7.847]]}}, "run_times": ["melt and quench on the learned potential PET-MAD-S 1.6 (with VASP's single points, to correct its pressure), 5 runs (103 atoms): 3,264 to 7,082 s each on 4 vCPUs (AMD EPYC, Intel Xeon).", "r²SCAN+rVV10 relaxation in VASP, 6 runs (100 to 103 atoms): 248 to 486 s each on 16 vCPUs (AMD EPYC, Intel Xeon).", "r²SCAN response to a field in VASP, 4 runs (103 atoms): 761 to 1,154 s each on 16 vCPUs (AMD EPYC, Intel Xeon).", "r²SCAN+rVV10 force constants in VASP, 4 runs (103 atoms): 400 to 568 s each on 16 vCPUs (AMD EPYC, Intel Xeon).", "r²SCAN+rVV10 elastic constants in VASP, 6 runs (100 to 103 atoms): 514 to 1,048 s each on 16 vCPUs (AMD EPYC, Intel Xeon).", "HSE06 levels in VASP, 4 runs (103 atoms): 121 to 152 s each on 16 vCPUs (AMD EPYC, Intel Xeon).", "r²SCAN optical spectrum in VASP, 4 runs (103 atoms): 344 to 487 s each on 16 vCPUs (AMD EPYC, Intel Xeon).", "r²SCAN response to a field in VASP (again, by damped steps, as the Born charges had missed their sum rule) (103 atoms): 2,002 s on 16 vCPUs (AMD EPYC).", "melt and quench on the learned potential PET-MAD-S 1.6 (100 atoms): 6,845 s on 4 vCPUs (AMD EPYC)."]}